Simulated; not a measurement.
{"formula": "CaTeF6", "space_group": "C2/m", "property": "band gap", "method": {"name": "HSE06, without phonons or spin–orbit coupling, but for the values that name the coupling", "program": "dft"}, "notes": ["The change that spin–orbit coupling makes to the gap is from HSE06 made self-consistent with it.", "Coordinates of k are in the reciprocal axes of the conventional cell."], "caution": "The crystal's structure or ground state is in some doubt; see the notes after the results.", "structure": {"cell": {"a": 10.388, "b": 6.126, "c": 5.994, "beta": 125.23}, "sites": [["Ca", "2a", 0, 0, 0], ["Te", "2d", 0, 0.5, 0.5], ["F", "4i", 0.2607, 0, 0.3346], ["F", "8j", 0.0369, 0.2603, 0.7763]], "relaxed_in": "r²SCAN", "starting_structure": "a calculated one from the Alexandria database"}, "values": {"band_gap_eV": 5.75, "gap_type": "indirect, but nearly direct", "valence_top_at": "zone-boundary point k = (0.5, 0.5, 0)", "conduction_bottom_at": "zone-boundary point k = (0, 0, 0.5)", "least_direct_gap_eV": 5.76, "least_direct_gap_at": "zone-boundary point k = (0.5, 0.5, 0)", "band_gap_with_spin_orbit_eV": 5.4, "least_direct_gap_with_spin_orbit_eV": 5.42}, "ground_state": {"method": "r²SCAN", "program": "dft", "energy_above_hull_meV_per_atom": 104, "band_gap_eV": 4.86, "band_gap_with_spin_orbit_eV": 4.51, "magnetic_order": "none"}, "notes_on_the_results": {"notes": ["The remaining notes are on the crystal's structure and ground state.", "The crystal's relaxation moved far from the starting structure."], "on_the_method": {"known_error": "In our tests on ten ionic halides to which it gave 4 to 6 eV, HSE06 was 1.1 to 2.6 eV narrower than the measured band gap."}}, "run_times": {"this_property": ["HSE06 single point with band energies, 2 runs (8 atoms): 7 s (3×3×3 k-mesh, bands at 2 k-points) and 10 s (36 k-points, bands at 5 k-points) on 16 vCPUs (AMD EPYC).", "HSE06+SOC single point with band energies (8 atoms, 3×3×3 k-mesh, bands at 2 k-points): 34 s on 16 vCPUs (AMD EPYC).", "Together these used 14 vCPU-minutes."]}}